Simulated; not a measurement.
{"step": "OH* → H* + O*", "face": "Rh(211)", "about": "Part of a network of reactions for the thermal atomic layer deposition of Rh on itself. The slab was cut from the crystal at rev-vdW-DF2's lattice (a = 3.811 Å), and is 8.4 Å thick, with its lowest 50% of atoms held. It has (111) terraces three atoms wide, between (100) steps. In rev-vdW-DF2's tests of this slab with Cl, CO and an adatom, a finer k-mesh than the energies' moved an energy of adsorption by up to 0.02 eV (1.3%), a wider cell (where the site was the same) by 0.006 eV (0.4%), and more held layers by 0.03 eV (1.7%), where the percentages are of those energies' mean size. The clean slab has no moment in rev-vdW-DF2, but r²SCAN+rVV10 has a magnetic state that is 2 meV an atom lower, which isn't used.", "method": "Plane-wave PAW DFT in our DFT code. rev-vdW-DF2 made the structures and vibrations, from starts that learned potentials proposed, and r²SCAN+rVV10, optB88-vdW and RPBE are single points on those structures. optB88-vdW is close kin to rev-vdW-DF2, so their agreement shows little, and RPBE has no dispersion, so it binds large fragments too weakly. A star marks what is adsorbed. Each fragment is alone in its cell on a clean face, where a film that grows is crowded and rough. Energies are electronic, with no zero-point energy unless they say so. The slab is Rh72, with its lowest 36 atoms held, in a cell of 1.07 nm² by 25 Å, with a dipole correction. Its k-mesh is 2×2 shifted for structures and 3×3 for energies, which are extrapolated from a Gaussian smearing of 0.2 eV. Each energy had a search for lower electronic states. rev-vdW-DF2's also tested for a magnet, and the other methods have spin only where it found one. Wavenumbers are with the slab held still, so by the reduced mass the stretch of a bond to one of its atoms is too low, by up to about half where that atom is much the lighter. Reactants and products are each at their lowest found, and apart, from runs that aren't among those timed here. Atoms count as bonded within 1.22 times the sum of their covalent radii plus 0.1 Å, and hollows of different stacking aren't told apart.", "search": "The learned potential PET-MAD began 18 scans and 40 guesses with the bonds half made, and refined the lowest, which it also tried at 24 other places. Another learned potential climbed from 32 copies of the lowest tops. DFT tried 1 of the lowest paths, and a lower one may exist. Moves between sites and conformers are taken to be faster than the step. One calculator jumped between all these structures, which is the likely cause of any warning on its trajectory's energy.", "known_errors": ["Against 15 barriers of small molecules on Ru, Rh, Ir and NiAl, derived from measurements (three are those of functionals that match molecular beams, one of them RPBE), the mean absolute error was 0.41 eV (46% of the mean size) in rev-vdW-DF2, 0.50 (55%) in r²SCAN+rVV10, 0.35 (39%) in optB88-vdW and 0.16 (18%) in RPBE. On average rev-vdW-DF2 put the 7 from the gas 0.56 eV (77%) too low, the 5 splittings on the surface 0.29 eV (31%) too low and the 3 recombinations 0.28 eV (22%) too high. In rev-vdW-DF2, 29 differences between them of over 0.2 eV (0.87 on average) were 58% off, and 86% had the right sign. So rev-vdW-DF2 missed our pass mark (0.2 eV and 25%, with differences under 50% off and 85% right in sign). RPBE met it. Trends between faces are barely tested. No measured case had a halogen, a precursor or a large ligand, or was on Mo or a silicide.", "A random 162 steps were searched again on PET-MAD alone, about three times as hard and from another seed. In rev-vdW-DF2 its top was over 0.1 eV lower (about 14% of a typical barrier) in 24, and that much higher in 11. Only 10 of the lower ones were converged saddles that lead to the products, and those were at most 0.5 eV lower.", "As a test of the program alone, VASP made r²SCAN+rVV10 single points on the same structures for 1099 steps of smaller fragments without spin. Its barriers differed from our DFT code's by a mean 0.004 eV (0.6% of their mean size), and by at most 0.03."], "outcome": "The top is a saddle that was converged on DFT's forces, with a negative curvature along its mode. DFT relaxations from its two sides gave the structures before and after it. Those could stop at 0.05 eV/Å, so either may be a shelf and no true minimum.", "top_above_the_reactants_eV": {"rev-vdW-DF2": 0.94, "r²SCAN+rVV10": 0.99, "optB88-vdW": 1.01, "RPBE": 1.09, "range": "0.15 eV, 15% of their mean size (0.07 eV without RPBE)"}, "reaction_energy_eV": {"rev-vdW-DF2": 0.11, "r²SCAN+rVV10": 0.13, "optB88-vdW": 0.13, "RPBE": 0.14, "range": "0.03 eV, 24% of their mean size (0.02 eV without RPBE)", "signs": "agree"}, "rates": {"about": "By transition-state theory, at kT/h over the highest in free energy of the top and the two sides, with no tunnelling, diffusion or count of equivalent paths. Where two fragments meet, a constant is per site, and is to be multiplied by both coverages. The adsorbate's atoms vibrate harmonically on a rigid slab, with imaginary modes and those under 50 cm⁻¹ raised to that, which understates the entropy of what is loosely bound.", "°C": [200, 300, 400], "forward": {"rev-vdW-DF2_zero_point_change_to_the_top_eV": -0.22, "rev-vdW-DF2_prefactor_over_the_top_at_300_°C_per_s": "4.9e+12", "log10_rate_constant_per_s": {"rev-vdW-DF2": [5.0, 6.4, 7.4], "r²SCAN+rVV10": [4.3, 5.8, 6.9], "optB88-vdW": [4.1, 5.7, 6.8], "RPBE": [3.3, 5.0, 6.2], "range": [1.7, 1.4, 1.2], "range_without_RPBE": [0.9, 0.7, 0.6]}}, "backward": {"rev-vdW-DF2_zero_point_change_to_the_top_eV": -0.09, "rev-vdW-DF2_prefactor_over_the_top_at_300_°C_per_s": "7.0e+12", "log10_rate_constant_per_s": {"rev-vdW-DF2": [5.0, 6.4, 7.4], "r²SCAN+rVV10": [4.6, 6.1, 7.1], "optB88-vdW": [4.3, 5.9, 7.0], "RPBE": [3.6, 5.3, 6.5], "range": [1.4, 1.1, 0.9], "range_without_RPBE": [0.7, 0.5, 0.4]}}}, "in_rev-vdW-DF2": {"apart": {"OH*": "O to 2 Rh", "H*": "H to 2 Rh", "O*": "O to 2 Rh"}, "along_the_path": {"before": {"eV_against_the_top_on_the_structures_mesh": -0.95, "parting_O1–H2_Å": 0.98, "bonded": "O to 2 Rh"}, "top": {"eV_against_the_top_on_the_structures_mesh": 0.0, "parting_O1–H2_Å": 1.46, "bonded": "O to 2 Rh; H to 2 Rh"}, "after": {"eV_against_the_top_on_the_structures_mesh": -0.72, "parting_O1–H2_Å": 2.9, "bonded": "O to 2 Rh; H to 3 Rh"}}, "at_the_top": {"bonds_to_the_slab_Å": {"O1–Rh(s)": [1.96, 1.96], "H2–Rh(s)": [1.94, 1.97]}, "bader_charge_e": -0.62, "bader_charges_e": {"O1": -0.77, "H2": 0.15}, "work_function_eV": {"clean": 5.15, "with_it": 5.33}, "d_band_centre_of_the_bonded_atoms_when_clean_eV": -1.73, "largest_move_of_a_slab_atom_Å": 0.11, "wavenumbers_cm-1": "1245i 242 363 389 495 781", "structure_Å": "O1 0.00 0.00 0.99; H2 0.70 0.82 0.01; Rh(s) -1.72 0.13 0.07; Rh(s) 0.47 -1.66 0.07; Rh(s) 1.84 0.10 -1.38; Rh(s) -0.27 1.82 -1.39"}}, "run_times": ["a search for a fragment's poses with the learned potential PET-MAD (74 atoms): 96 s on 16 vCPUs (AMD EPYC).", "a search for a step's saddles with the learned potential PET-MAD (74 atoms): 775 s on 16 vCPUs (AMD EPYC).", "rev-vdW-DF2 search for a saddle and its ends in our DFT code, with the learned potential PET-MAD choosing the steps (74 atoms): 403 s on 16 vCPUs (AMD EPYC).", "rev-vdW-DF2 relaxation of a slab in our DFT code (72 atoms): 34 s on 16 vCPUs (AMD EPYC).", "rev-vdW-DF2 single point on a slab in our DFT code, with a search for lower electronic states, 3 runs (72 to 74 atoms): 25 to 796 s each on 16 vCPUs (AMD EPYC, Intel Xeon).", "r²SCAN+rVV10 single point on a slab in our DFT code, with a search for lower electronic states, 2 runs (72 to 74 atoms): 122 to 150 s each on 16 vCPUs (AMD EPYC).", "optB88-vdW single point on a slab in our DFT code, with a search for lower electronic states, 2 runs (72 to 74 atoms): 38 to 48 s each on 16 vCPUs (AMD EPYC).", "RPBE single point on a slab in our DFT code, with a search for lower electronic states, 2 runs (72 to 74 atoms): 29 to 134 s each on 16 vCPUs (AMD EPYC, Intel Xeon).", "searches for saddles and their ends with a learned potential, and not DFT (74 atoms): 14 s on one shared H100.", "rev-vdW-DF2 force constants of an adsorbate by finite differences in our DFT code (74 atoms): 166 s on 16 vCPUs (AMD EPYC)."]}